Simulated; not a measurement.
{"formula": "TbRu2Ge2", "space_group": "I4/mmm", "property": "surface energy and work function", "of": {"face": "(1 0 1)", "termination": "half a plane of Tb, with Ru at 0.97 Å beneath it as cut"}, "method": {"name": "r²SCAN on a slab", "program": "our DFT code", "known_error": "In our r²SCAN tests, work functions were 0.2 eV too low on average and up to 0.7 (37 faces of 16 crystals), and five elements' mean surface energies within 21% of measurement; compounds' are untested."}, "notes": ["The surface stress is rough: in our test on one face of a metal, it went from 0.8 to 1.9 N/m with the mesh and the thickness.", "The cut leaves half of one plane on each side, and a face that ends in a whole plane can have very different values.", "The cut breaks 17.7 Tb–Ge (3.26 Å), 17.7 Tb–Ru (3.24 Å), 8.8 Ru–Ge (2.42 Å) and 8.8 Ru–Ru (3.00 Å) bonds per nm², for the two new faces together.", "The slab is bare and stoichiometric. A learned potential (PET-OMat) chose its cut and starting positions, from which r²SCAN relaxed it. A reconstruction may have been missed, and no other thickness was tried.", "The remaining notes are on the crystal's structure and ground state.", "Tb is calculated as trivalent, with its 4f electrons held in the core, so their moment and levels are left out. Its PAW file is pslibrary's, regenerated with an added f projector that was set by agreement with VASP."], "values": {"surface_energy_J_per_m2": 2.08, "work_function_eV": 3.78, "tensile_surface_stress_averaged_over_directions_N_per_m": 0.4, "outer_atoms_move_out_from_slab_middle_A": {"Tb": -0.44}}, "structure": {"cell": {"a": 4.24, "c": 9.809}, "sites": [["Tb", "2a", 0, 0, 0], ["Ru", "4d", 0, 0.5, 0.25], ["Ge", "4e", 0, 0, 0.369]], "relaxed_in": "r²SCAN", "starting_structure": "a measured one from the Crystallography Open Database", "slab": {"atoms": 40, "thickness_A": 15.6, "surface_cell": {"a": 4.24, "b": 10.69, "gamma": 90.0}}}, "ground_state": {"method": "r²SCAN", "program": "our DFT code", "energy_above_hull_meV_per_atom": 0, "magnetic_order_without_4f_moments": "none"}, "notes_on_the_results": {"notes": ["Another cut of this face gives 1.98 J/m²."]}, "run_times": {"this_property": ["The learned potential PET-OMat, first guess at the structure, which DFT may not use (5 atoms): 8 s on 4 vCPUs (Intel Xeon).", "The learned potential PET-OMat, screening and relaxations of candidate slabs, 3 runs (at most 112 atoms): from 31 s (1 face) to 2.1 min (12 faces) on 16 vCPUs, summing to 3.4 min.", "Our DFT code, r²SCAN relaxation in a fixed cell, 5 runs (cell with vacuum): from 20 s (20 atoms, 81 k-points, 5 steps) to 87 s (30 atoms, 45 k-points, 5 steps) on 16 vCPUs, summing to 4.0 min.", "Our DFT code, r²SCAN single point, 4 runs: from 70 s to 1.9 min (both of those: 5 atoms, 2,366 k-points) on 4 vCPUs (Intel Xeon), summing to 5.8 min.", "Our DFT code, r²SCAN single point, 6 runs: from 19 s (10 atoms, 1,326 k-points) to 2.2 min (40 atoms, 78 k-points, cell with vacuum) on 16 vCPUs, summing to 5.3 min.", "Together these used 3.8 vCPU-hours.", "These runs were for 5 cuts of its faces together."]}}